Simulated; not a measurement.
{"formula": "Fe2P2O7·2H2O", "space_group": "P2_1/c", "property": "electric field gradients and quadrupole couplings", "method": {"name": "r²SCAN+U (U = 2.5 eV on Fe)", "program": "dft", "known_error": "In our tests on 74 crystals, none a known magnet or with a U, 83 quadrupole couplings lay typically 10% from the measured ones, but small ones can be far off, and in four salts with nearly degenerate d orbitals Fe's Mössbauer splittings were mostly 1.6 to 3 times too large."}, "notes": ["The gradients are for atoms at rest. Vzz is the tensor's principal value of largest size. A coupling is the size of eQVzz/h, for the isotope's tabulated quadrupole moment Q (Stone, IAEA, INDC(NDS)-0833, 2021). A site's number counts its element's sites in the structure's order.", "The gradients are those of the magnetic state, whose order, uneven filling of the orbitals or slight distortion can give a site a gradient or an asymmetry that the structure's symmetry forbids. Where it makes a site's atoms differ, the largest is given. An NQR line leaves out the hyperfine field of that order, which would split it.", "Our tests had no ²H. Where water or a CH₃, NH₃ or NH₄ group turns, a measured coupling is an average, and can be far smaller.", "The remaining notes are on the crystal's structure and ground state.", "In our tests on oxides, the gap in r²SCAN with a U missed measured ones by 0.5 eV on average, and was about as often too wide as too narrow.", "r²SCAN+U can choose the wrong magnetic order, or give one to a crystal that really has none."], "caution": "The crystal's structure or ground state is in some doubt; see the notes after the results.", "values": {"sites": {"Fe1": {"Vzz_1e21_V_per_m2": 17.0, "asymmetry": 0.22}, "Fe2": {"Vzz_1e21_V_per_m2": 17.9, "asymmetry": 0.17}, "H1": {"Vzz_1e21_V_per_m2": 3.46, "asymmetry": 0.12, "isotope": "2H", "quadrupole_coupling_size_MHz": 0.239, "highest_NQR_line_MHz": 0.186}, "H2": {"Vzz_1e21_V_per_m2": 3.87, "asymmetry": 0.12, "isotope": "2H", "quadrupole_coupling_size_MHz": 0.268, "highest_NQR_line_MHz": 0.208}, "H3": {"Vzz_1e21_V_per_m2": 4.0, "asymmetry": 0.1, "isotope": "2H", "quadrupole_coupling_size_MHz": 0.277, "highest_NQR_line_MHz": 0.214}, "H4": {"Vzz_1e21_V_per_m2": 3.51, "asymmetry": 0.12, "isotope": "2H", "quadrupole_coupling_size_MHz": 0.242, "highest_NQR_line_MHz": 0.189}, "P1": {"Vzz_1e21_V_per_m2": 5.34, "asymmetry": 0.21}, "P2": {"Vzz_1e21_V_per_m2": 5.43, "asymmetry": 0.17}, "O1": {"Vzz_1e21_V_per_m2": -13.6, "asymmetry": 0.75, "Vzz_axis": "at 86° to the line to its nearest atom, an H", "isotope": "17O", "quadrupole_coupling_size_MHz": 8.42, "highest_NQR_line_MHz": 2.32}, "O2": {"Vzz_1e21_V_per_m2": 9.31, "asymmetry": 0.52, "Vzz_axis": "towards a neighbouring P", "isotope": "17O", "quadrupole_coupling_size_MHz": 5.76, "highest_NQR_line_MHz": 1.65}, "O3": {"Vzz_1e21_V_per_m2": 9.11, "asymmetry": 0.34, "Vzz_axis": "towards a neighbouring P", "isotope": "17O", "quadrupole_coupling_size_MHz": 5.64, "highest_NQR_line_MHz": 1.66}, "O4": {"Vzz_1e21_V_per_m2": 9.04, "asymmetry": 0.46, "Vzz_axis": "towards a neighbouring P", "isotope": "17O", "quadrupole_coupling_size_MHz": 5.6, "highest_NQR_line_MHz": 1.62}, "O5": {"Vzz_1e21_V_per_m2": 8.92, "asymmetry": 0.24, "Vzz_axis": "towards a neighbouring P", "isotope": "17O", "quadrupole_coupling_size_MHz": 5.52, "highest_NQR_line_MHz": 1.64}, "O6": {"Vzz_1e21_V_per_m2": 12.6, "asymmetry": 0.57, "Vzz_axis": "at 26° to its shortest bond (to P)", "isotope": "17O", "quadrupole_coupling_size_MHz": 7.8, "highest_NQR_line_MHz": 2.22}, "O7": {"Vzz_1e21_V_per_m2": 8.87, "asymmetry": 0.33, "Vzz_axis": "towards a neighbouring P", "isotope": "17O", "quadrupole_coupling_size_MHz": 5.49, "highest_NQR_line_MHz": 1.61}, "O8": {"Vzz_1e21_V_per_m2": 8.56, "asymmetry": 0.41, "Vzz_axis": "towards a neighbouring P", "isotope": "17O", "quadrupole_coupling_size_MHz": 5.3, "highest_NQR_line_MHz": 1.54}, "O9": {"Vzz_1e21_V_per_m2": -13.9, "asymmetry": 0.78, "Vzz_axis": "at 84° to the line to its nearest atom, an H", "isotope": "17O", "quadrupole_coupling_size_MHz": 8.63, "highest_NQR_line_MHz": 2.37}}}, "structure": {"cell": {"a": 6.461, "b": 14.2, "c": 9.271, "beta": 127.66}, "sites": [["Fe", "4e", 0.1864, 0.1107, 0.4209], ["Fe", "4e", 0.2875, 0.7458, 0.8418], ["H", "4e", 0.0158, 0.5503, 0.6825], ["H", "4e", 0.1617, 0.0243, 0.7639], ["H", "4e", 0.3506, 0.601, 0.5222], ["H", "4e", 0.4578, 0.1723, 0.8254], ["P", "4e", 0.1551, 0.1875, 0.0814], ["P", "4e", 0.3827, 0.5848, 0.1449], ["O", "4e", 0.047, 0.5032, 0.2873], ["O", "4e", 0.0665, 0.2018, 0.1996], ["O", "4e", 0.064, 0.6623, 0.6146], ["O", "4e", 0.1913, 0.6433, 0.1516], ["O", "4e", 0.3309, 0.2311, 0.6063], ["O", "4e", 0.3353, 0.0944, 0.1582], ["O", "4e", 0.3202, 0.019, 0.6267], ["O", "4e", 0.4224, 0.6239, 0.0101], ["O", "4e", 0.4742, 0.6507, 0.5527]], "relaxed_in": "r²SCAN+U (U = 2.5 eV on Fe)", "starting_structure": "a measured one from the Crystallography Open Database"}, "ground_state": {"method": "r²SCAN+U", "program": "dft", "energy_above_hull_meV_per_atom": 0, "magnetic_order": "antiferromagnetic"}, "notes_on_the_results": {"notes": ["By Löwdin's projections, O1's p orbital along the axis of Vzz holds 1.93 electrons, and the two across it 1.58 each on average; O6's p orbital along the axis of Vzz holds 1.48 electrons, and the two across it 1.80 each on average; O9's p orbital along the axis of Vzz holds 1.93 electrons, and the two across it 1.58 each on average. These counts move charge from anions to cations, so they compare only between sites with like neighbours, and to about 0.03 electron. In our tests such counts followed large changes of a gradient, but not always those of about 10%.", "The remaining notes are on the crystal's structure and ground state.", "The electrons with a U may settle in several states, and this is the lowest that a search found in this cell."]}, "run_times": {"this_property": ["r²SCAN+U single point with electric field gradients (136 atoms, 32 k-points, spin-polarised): 3.7 min on 32 vCPUs (AMD EPYC).", "r²SCAN+U single point (136 atoms, 32 k-points, spin-polarised): 4.9 min on 32 vCPUs (AMD EPYC).", "Together these used 4.6 vCPU-hours."]}}